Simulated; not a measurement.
{"material": "amorphous SiO₂/largely crystalline HfO₂ with an oxide layer of Sc, at 3.6×10¹⁴ cations/cm²", "family": "thinner and thicker dipole layers between amorphous silica and largely crystalline hafnia", "design": {"dopant": "Sc", "codopant": null, "share": 50, "cations": 4}, "added_cations_1e14_per_cm2": {"Sc": 3.63}, "method": "Learned potentials made this structure. NEP89 quenched the two films, and PET-MAD relaxed them, and then, with every mass set to 25 u, melted the middle of the stack at 5000 K, held it at 3200 K for 4.5 ps, cooled it to 1400 K in 9 ps and then to 100 K, and relaxed it. r²SCAN at 500 eV (PAW, Γ point, dipole correction) then relaxed it for up to 12 steps, towards 0.12 eV/Å. Atoms tagged 0 stayed where the potentials put them, and those tagged 2 moved as one body. The undoped stacks' and crystalline oxides' values were calculated beforehand in the DFT code, with the same PAW files. A threshold shift is the vacuum step of a blank, which is the same stack with a layer of HfO₂, less this stack's. The blank's layer has as many cations as this one. What HSE06 adds to the blank is taken from a blank with eight. No cell was tested for whether bonds still join the silica to the hafnia.", "check_against_measurements": "At this dose the method failed its check. With La, Al and Y, mean shifts from the blank were 0.165 V off, where predicting no shift gives 0.166, though the three came out in the measured order. From the stack with no layer, which wasn't the check's zero, they were 0.05 V off. The measured values were interpolated or scaled from other doses, and the other elements and quantities are unchecked at this one. Measured with Sc alone, in other stacks: −0.05 V for a whole film of its oxide, with fixed charge taken out (Adachi et al., ECS Transactions 11(4), 157, 2007).", "limits": "There is no silicon channel, gate metal or fixed charge, and the layer was put at the interface by hand. The potentials have no explicit long-range electrostatics. PET-MAD's energies favour large dipoles more than r²SCAN's do, so it probably exaggerates differences between layers. The slab's free faces can set its gap. The melt's height is fixed by an assumed volume for each oxide, which the added thickness mostly repeats.", "note": "This is one small glass. Its step scatters from glass to glass by 0.6 to 1.2 V, depending on the layer, so only the mean of many is a prediction. A state's shares are as the DFT code divides it among the atoms, and another division would give other shares.", "zero_of_the_shifts": "The blank only adds HfO₂ to HfO₂, which should shift nothing, yet its vacuum step lies 0.21 ± 0.05 V from that of the stack with no layer, for an unknown cause. So the zero of these shifts is unsure by about that much, and those from the blank were mostly more negative than the measured ones. This layer's mean shift is negative from the blank and positive from the stack with no layer, so the calculation doesn't show which way it moves a threshold.", "threshold_shift_of_all_cells_V": {"mean": -0.007, "standard_error": 0.067, "cells": 128, "mean_from_the_stack_with_no_layer": 0.206}, "r2SCAN": {"vacuum_step_hafnia_less_silica_eV": -1.188, "slab_gap_eV": 4.219, "highest_filled_state_shares": {"Si": 0.0, "O": 0.96, "Hf": 0.04, "Sc": 0.0}, "lowest_empty_state_shares": {"Si": 0.02, "O": 0.37, "Hf": 0.22, "Sc": 0.39}, "threshold_shift_V": -0.133, "largest_force_left_eV_per_angstrom": 0.077, "dopants": {"Sc": {"effective_coordination_number": 4.51, "oxygen_bond_angstrom": 2.069, "share_of_its_oxygens_on_Si": 0.62, "share_of_its_oxygens_on_Hf": 0.5}}, "Si_O_Si_bridges": 39, "oxygens_on_one_Si": 18, "O_O_bonds": 0}, "structure_from_the_learned_potentials": {"cell_angstrom": [10.5, 10.5, 28.0], "elements": "Si Si O O O O Si Si O Si Si Si O O Si O O O O O Si Si Si O Si Si O O Si Si O Si O O O O O Si Si O O O O O O O O O O O Si O Si O O O Si O O O Si O O O O O O O O Si Si O O O O O Hf Hf Hf O O O Hf O O O O O Hf O Hf O Hf O O O O Hf O O Hf O Hf Hf Hf O O Hf Hf O Hf O O O O O Hf O O O O O Hf Hf Hf O Hf O Hf O O O O O O Hf O O O O O Hf O Hf Sc O Sc O O O O Sc Sc O", "tags": "1110111010001000001010101001111100010000111001100100101001011110011001011121111112121222212121211222122211121122221211122121211222111122222211211111111111", "positions_angstrom": [[3.465, 3.825, 12.88], [8.081, 1.097, 9.44], [2.017, 5.753, 9.796], [2.651, 1.291, 7.428], [6.174, 2.004, 12.949], [7.784, 9.86, 12.557], [4.575, 8.462, 12.393], [8.625, 1.405, 6.319], [8.758, 7.367, 12.504], [2.862, 2.906, 7.359], [1.826, 6.92, 8.712], [10.411, 3.842, 6.269], [4.462, 9.953, 13.056], [6.499, 3.457, 7.592], [7.624, 4.631, 7.636], [4.256, 3.054, 6.437], [7.015, 5.874, 6.812], [8.949, 10.359, 5.896], [6.11, 7.913, 12.572], [7.37, 8.236, 5.77], [0.466, 9.076, 14.276], [3.783, 0.12, 7.466], [2.514, 4.258, 10.123], [3.461, 9.398, 6.435], [7.588, 8.35, 11.998], [7.291, 8.768, 8.977], [8.755, 1.414, 7.962], [9.704, 5.502, 14.327], [0.02, 3.865, 11.68], [7.661, 3.844, 10.418], [9.394, 3.586, 16.026], [6.347, 3.587, 13.139], [2.096, 7.242, 5.566], [6.136, 8.044, 8.087], [7.091, 1.838, 5.833], [3.892, 7.412, 13.433], [9.135, 4.276, 7.182], [0.604, 6.722, 6.053], [6.324, 7.329, 6.623], [3.176, 3.6, 8.817], [2.324, 4.792, 13.594], [0.449, 10.362, 13.283], [7.175, 2.393, 9.887], [7.843, 4.937, 9.2], [9.776, 2.42, 5.687], [7.529, 8.098, 10.413], [3.973, 8.343, 10.921], [1.421, 3.504, 6.852], [3.222, 7.095, 7.888], [9.143, 3.553, 10.975], [3.409, 7.758, 6.41], [8.639, 8.682, 8.018], [9.939, 6.459, 13.057], [4.869, 7.239, 5.901], [2.326, 10.374, 11.124], [10.0, 7.893, 5.788], [8.78, 8.806, 6.369], [1.686, 8.331, 9.524], [7.026, 10.352, 9.225], [6.803, 4.313, 11.72], [2.267, 2.41, 17.531], [7.331, 3.878, 14.4], [1.228, 3.445, 10.701], [5.224, 0.85, 7.241], [3.758, 9.966, 8.927], [0.078, 5.478, 11.949], [3.601, 4.243, 11.315], [0.204, 5.249, 5.432], [0.657, 6.54, 7.67], [2.891, 9.283, 10.095], [5.748, 2.313, 6.72], [9.11, 0.814, 10.668], [3.729, 6.602, 15.921], [9.039, 6.709, 17.08], [7.918, 2.437, 22.562], [3.997, 6.082, 18.532], [8.153, 5.262, 15.832], [5.332, 4.342, 18.427], [5.25, 7.712, 18.482], [3.226, 3.764, 17.788], [1.111, 2.208, 18.686], [2.668, 5.941, 22.556], [10.356, 7.642, 18.413], [10.359, 2.44, 22.505], [9.623, 8.858, 15.09], [7.92, 5.935, 22.557], [2.661, 9.44, 22.56], [10.313, 7.692, 20.548], [9.064, 7.689, 22.135], [1.035, 9.428, 18.882], [6.477, 9.436, 21.035], [0.66, 0.333, 16.724], [9.065, 0.686, 22.137], [0.959, 5.941, 18.9], [7.59, 4.183, 20.746], [6.282, 9.504, 18.889], [0.012, 2.932, 13.046], [3.811, 0.688, 22.135], [5.064, 0.687, 20.55], [7.593, 0.684, 20.749], [2.359, 5.747, 17.523], [5.064, 7.686, 20.548], [3.812, 7.69, 22.132], [3.814, 4.189, 22.137], [10.106, 0.615, 18.352], [9.076, 9.22, 17.902], [1.676, 2.666, 16.038], [1.228, 5.942, 21.029], [8.06, 8.434, 16.27], [4.026, 9.19, 17.728], [6.478, 5.936, 21.034], [7.592, 7.688, 20.747], [5.064, 4.187, 20.552], [10.315, 0.688, 20.549], [1.446, 7.67, 17.112], [10.36, 5.941, 22.502], [2.141, 9.591, 17.076], [8.213, 1.16, 14.518], [5.845, 2.418, 18.864], [2.342, 7.692, 20.741], [2.343, 0.691, 20.744], [6.747, 4.15, 16.903], [6.477, 2.434, 21.035], [7.645, 2.26, 16.122], [1.225, 9.441, 21.03], [1.336, 5.386, 15.816], [5.212, 0.596, 18.172], [10.356, 9.441, 22.505], [1.228, 2.44, 21.032], [2.666, 2.44, 22.561], [3.225, 1.065, 17.576], [6.505, 9.198, 15.153], [1.977, 9.088, 14.951], [0.666, 7.549, 13.491], [5.102, 9.436, 22.503], [9.065, 4.185, 22.133], [5.108, 2.436, 22.509], [5.11, 5.94, 22.508], [7.913, 9.437, 22.568], [2.342, 4.19, 20.746], [7.415, 6.769, 14.816], [2.389, 6.619, 14.508], [10.314, 4.186, 20.547], [0.512, 3.765, 14.91], [2.587, 0.432, 12.915], [3.007, 2.3, 13.114], [9.244, 0.89, 12.628], [5.992, 1.115, 16.386], [4.888, 4.237, 13.547], [8.539, 1.532, 17.695], [6.324, 7.418, 16.89], [5.568, 7.423, 14.977], [6.426, 0.285, 13.914], [6.413, 5.924, 18.994]]}, "structure_after_r2SCAN": {"cell_angstrom": [10.5, 10.5, 28.0], "elements": "Si Si O O O O Si Si O Si Si Si O O Si O O O O O Si Si Si O Si Si O O Si Si O Si O O O O O Si Si O O O O O O O O O O O Si O Si O O O Si O O O Si O O O O O O O O Si Si O O O O O Hf Hf Hf O O O Hf O O O O O Hf O Hf O Hf O O O O Hf O O Hf O Hf Hf Hf O O Hf Hf O Hf O O O O O Hf O O O O O Hf Hf Hf O Hf O Hf O O O O O O Hf O O O O O Hf O Hf Sc O Sc O O O O Sc Sc O", "tags": "1110111010001000001010101001111100010000111001100100101001011110011001011121111112121222212121211222122211121122221211122121211222111122222211211111111111", "positions_angstrom": [[3.489, 3.867, 12.857], [8.08, 1.085, 9.43], [2.019, 5.753, 9.79], [2.651, 1.291, 7.428], [6.152, 1.908, 12.965], [7.834, 9.766, 12.564], [4.574, 8.401, 12.411], [8.625, 1.405, 6.319], [8.8, 7.27, 12.41], [2.862, 2.906, 7.359], [1.826, 6.92, 8.712], [10.411, 3.842, 6.269], [4.478, 9.892, 13.08], [6.499, 3.457, 7.592], [7.624, 4.631, 7.636], [4.256, 3.054, 6.437], [7.015, 5.874, 6.812], [8.949, 10.359, 5.896], [6.123, 7.847, 12.556], [7.37, 8.236, 5.77], [0.532, 8.986, 14.169], [3.783, 0.12, 7.466], [2.53, 4.265, 10.116], [3.461, 9.398, 6.435], [7.616, 8.275, 11.984], [7.291, 8.768, 8.977], [8.755, 1.414, 7.962], [9.85, 5.415, 14.239], [0.033, 3.789, 11.583], [7.667, 3.809, 10.385], [9.534, 3.446, 15.867], [6.366, 3.49, 13.104], [2.096, 7.242, 5.566], [6.136, 8.044, 8.087], [7.091, 1.838, 5.833], [3.92, 7.328, 13.441], [9.135, 4.276, 7.182], [0.604, 6.722, 6.053], [6.324, 7.329, 6.623], [3.176, 3.6, 8.817], [2.339, 4.83, 13.535], [0.538, 10.312, 13.245], [7.155, 2.367, 9.859], [7.843, 4.937, 9.2], [9.776, 2.42, 5.687], [7.513, 8.07, 10.394], [3.972, 8.321, 10.932], [1.421, 3.504, 6.852], [3.222, 7.095, 7.888], [9.165, 3.488, 10.861], [3.409, 7.758, 6.41], [8.639, 8.682, 8.018], [10.004, 6.381, 12.956], [4.869, 7.239, 5.901], [2.365, 10.377, 11.119], [10.0, 7.893, 5.788], [8.78, 8.806, 6.369], [1.688, 8.332, 9.526], [7.026, 10.352, 9.225], [6.82, 4.237, 11.699], [2.438, 2.16, 17.357], [7.416, 3.788, 14.301], [1.266, 3.392, 10.634], [5.224, 0.85, 7.241], [3.758, 9.966, 8.927], [0.093, 5.401, 11.827], [3.632, 4.265, 11.29], [0.204, 5.249, 5.432], [0.657, 6.54, 7.67], [2.906, 9.271, 10.097], [5.748, 2.313, 6.72], [9.12, 0.78, 10.632], [3.885, 6.403, 15.869], [9.212, 6.54, 16.948], [8.129, 2.171, 22.393], [4.186, 5.819, 18.454], [8.284, 5.136, 15.692], [5.52, 4.088, 18.284], [5.418, 7.445, 18.31], [3.419, 3.5, 17.626], [1.329, 1.958, 18.55], [2.879, 5.676, 22.386], [10.555, 7.398, 18.233], [10.57, 2.174, 22.335], [9.702, 8.773, 15.008], [8.131, 5.67, 22.388], [2.872, 9.175, 22.39], [10.524, 7.427, 20.379], [9.275, 7.423, 21.965], [1.263, 9.158, 18.713], [6.688, 9.171, 20.865], [0.851, 0.122, 16.594], [9.276, 0.42, 21.967], [1.164, 5.726, 18.749], [7.801, 3.918, 20.576], [6.492, 9.239, 18.676], [0.035, 2.844, 12.933], [4.022, 0.422, 21.966], [5.274, 0.421, 20.381], [7.804, 0.419, 20.579], [2.575, 5.449, 17.42], [5.275, 7.42, 20.378], [4.022, 7.424, 21.962], [4.025, 3.923, 21.967], [10.282, 0.366, 18.21], [9.277, 9.013, 17.809], [1.811, 2.458, 15.89], [1.439, 5.676, 20.859], [8.173, 8.263, 16.19], [4.224, 8.951, 17.558], [6.689, 5.67, 20.864], [7.802, 7.422, 20.577], [5.274, 3.921, 20.382], [10.526, 0.422, 20.38], [1.621, 7.429, 16.869], [10.571, 5.675, 22.332], [2.332, 9.378, 16.947], [8.312, 1.07, 14.411], [6.056, 2.147, 18.686], [2.552, 7.426, 20.571], [2.554, 0.425, 20.574], [6.922, 3.938, 16.787], [6.688, 2.168, 20.866], [7.827, 2.139, 16.046], [1.436, 9.176, 20.86], [1.46, 5.174, 15.783], [5.411, 0.346, 17.981], [10.566, 9.176, 22.335], [1.439, 2.174, 20.862], [2.877, 2.175, 22.391], [3.422, 0.83, 17.38], [6.58, 9.016, 15.145], [2.055, 8.928, 14.838], [0.712, 7.487, 13.365], [5.313, 9.171, 22.333], [9.276, 3.92, 21.963], [5.319, 2.171, 22.339], [5.321, 5.675, 22.338], [8.124, 9.171, 22.398], [2.553, 3.924, 20.576], [7.589, 6.659, 14.659], [2.407, 6.626, 14.602], [10.525, 3.92, 20.377], [0.681, 3.629, 14.775], [2.649, 0.452, 12.893], [2.992, 2.349, 13.098], [9.295, 0.801, 12.586], [6.154, 0.933, 16.185], [4.934, 4.204, 13.532], [8.734, 1.314, 17.56], [6.517, 7.072, 16.748], [5.699, 7.21, 14.847], [6.46, 0.207, 13.973], [6.611, 5.663, 18.837]]}, "run_times": ["melt and quench of 2 cells with the learned potential PET-MAD, 64 runs (154 atoms): 1,883 to 4,346 s each on 4 vCPUs (AMD EPYC, Intel Xeon).", "r²SCAN relaxation, 128 runs (154 atoms): 101 to 874 s each on 16 vCPUs (AMD EPYC, Intel Xeon).", "HSE06 single point, 4 runs (154 atoms): 328 to 434 s each on 16 vCPUs (AMD EPYC)."]}